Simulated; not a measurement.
{"formula": "US2I2", "space_group": "C2/m", "property": "Bader charges", "method": {"name": "r²SCAN+rVV10, with Bader's analysis of the density", "program": "our DFT code", "known_error": "In our tests on over 100 crystals, our DFT code's and VASP's mean charges of an element differed by 0.01 e in the median, and by about 0.3 e at most, in perchlorates, where our DFT code's match a calculation with all the electrons."}, "notes": ["A Bader charge is not an oxidation state: in a salt it's usually smaller, and in an alloy it also counts how the atoms share the space.", "Our own script averages the atoms' charges, and gives any maximum of the density on a bond between two like atoms of a non-metal or metalloid to those atoms.", "The values leave out spin–orbit coupling.", "The remaining notes are on the crystal's structure and ground state.", "A partly filled 5f shell has several states in r²SCAN, and a calculation can end in one that is up to 0.1 eV per atom above the lowest, with another gap and another ranking of the magnetic orders.", "The ground state's moments on uranium are the spins alone, without the orbital moments that spin–orbit coupling brings. The real moments on uranium, and their order, may be quite different, or they may vanish.", "r²SCAN puts the filled 5f levels of uranium too high and the empty ones too low, so the real gap may be much wider than r²SCAN's, as it was by 1.5 to 2 eV in our tests of three dioxides.", "r²SCAN+rVV10 can choose the wrong magnetic order, or give one to a crystal that really has none."], "caution": "The crystal's structure or ground state is in some doubt; see the notes after the results.", "structure": {"cell": {"a": 7.605, "b": 12.923, "c": 7.604, "beta": 111.11}, "sites": [["U", "4g", 0, 0.1422, 0], ["S", "4i", 0.1219, 0, 0.2895], ["S", "4i", 0.2884, 0, 0.1272], ["I", "8j", 0.2422, 0.1894, 0.7465]], "relaxed_in": "r²SCAN+rVV10", "starting_structure": "a calculated one, made by putting other elements into a structure from the Materials Project or the Crystallography Open Database and relaxing it with the learned potential PET-OMat"}, "values": {"mean_charges_e": {"U": 2.0, "S": -0.47, "I": -0.52}, "mean_basin_volumes_Å3": {"U": 20.0, "S": 28.2, "I": 46.2}}, "ground_state": {"method": "r²SCAN+rVV10", "program": "our DFT code", "energy_above_hull_meV_per_atom": 0, "magnetic_order": "antiferromagnetic"}, "notes_on_the_results": {"notes": ["The basins leave out 3% of the cell, where the density is under 0.001 electrons per bohr³.", "The remaining notes are on the crystal's structure and ground state.", "Against the structure on which the magnetic orders were first compared, the lowest one's relaxation strains the crystal by up to 2.0% and shifts atoms by up to 0.08 Å."]}, "run_times": {"this_property": ["Our DFT code, r²SCAN+rVV10 single point with Bader charges (20 atoms, 144 k-points, spin-polarised): 5.3 min on 16 vCPUs (Intel Xeon)."]}}